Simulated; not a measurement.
{"formula": "YAu2InGa", "space_group": "P4/nmm", "property": "orbital make-up of the electronic states", "method": {"name": "r²SCAN, with Löwdin's projections of the states", "program": "our DFT code", "known_error": "In our tests on 61 crystals, our DFT code and VASP agreed within 0.05 eV on a centre and 1 point on a share nine times in ten, but another choice of orbitals often changes a share by 10 to 60% of itself, and typically moves a centre by 0.1 eV, or by 0.3 for an early metal's d and 0.7 for a metal's p."}, "notes": ["Our DFT code projects the states on free atoms' orbitals, made orthogonal by Löwdin's method, and our own script averages over energy, so counts and shares are approximate.", "A shell's centre is the mean energy of the middle 80% of its filled states, over all its element's atoms, and its marks are the means around their 10% and 90% points. Its count includes its share of the bonds, so a formally empty shell has one too.", "Energies are from the Fermi level, and states are counted down to −12 eV, or −17 for Y 4d, In 5s, In 5p, Ga 4s and Ga 4p. A shell may have gaps between its marks, so its centre is a mean and needn't be a level. Weight in a distant band can pull a mark far out, and the centre too.", "Densities of states are of both spins, and are converged to about 5%, except beside narrow peaks and in dips. Those at the Fermi level are averaged over about 0.1 eV, so beside a steep edge they take in its tail.", "The rest of the states lies in shells that aren't named, such as most elements' outer s, or in no orbital, as between the atoms. Most metals' empty p shells aren't projected on, so their neighbours' counts and shares take in part of that weight.", "The d shell of Y is wide enough to take in part of the neighbours' states, so its weight in the filled states and at the Fermi level can be too high.", "These states are calculated without spin–orbit coupling, which would split Au 5d and In 5p."], "values": {"filled_shells": {"Y 4d": {"electrons_per_atom": 1.9, "centre_eV": -2.31, "lower_mark_eV": -6.7, "upper_mark_eV": -0.2}, "Au 5d": {"electrons_per_atom": 9.6, "centre_eV": -5.19, "lower_mark_eV": -6.3, "upper_mark_eV": -3.8}, "In 5s": {"electrons_per_atom": 1.1, "centre_eV": -6.02, "lower_mark_eV": -9.3, "upper_mark_eV": -1.7}, "In 5p": {"electrons_per_atom": 2.4, "centre_eV": -3.39, "lower_mark_eV": -7.7, "upper_mark_eV": -0.5}, "Ga 4s": {"electrons_per_atom": 1.3, "centre_eV": -7.04, "lower_mark_eV": -9.4, "upper_mark_eV": -1.8}, "Ga 4p": {"electrons_per_atom": 2.6, "centre_eV": -3.3, "lower_mark_eV": -6.6, "upper_mark_eV": -0.5}}, "states_at_the_fermi_level_per_eV_per_atom": 0.45, "mean_states_per_eV_per_atom_in_ranges_from_the_fermi_level": {"−1.5 to 0 eV": 0.46, "−0.3 to 0 eV": 0.46, "0 to 0.3 eV": 0.43, "0 to 1.5 eV": 0.33}, "shares_at_the_fermi_level_percent": {"Y 4d": 40, "Ga 4p": 22, "In 5p": 16, "Au 5d": 10, "Ga 4s": 2, "In 5s": 2, "the rest": 9}, "states_at_the_fermi_level_per_eV_per_atom_of_its_element": {"Y 4d": 0.9, "Au 5d": 0.11, "In 5s": 0.039, "In 5p": 0.35, "Ga 4s": 0.043, "Ga 4p": 0.49}}, "structure": {"origin_choice": 2, "cell": {"a": 4.331, "c": 11.24}, "sites": [["Y", "2c", 0.25, 0.25, 0.2288], ["Au", "2a", 0.75, 0.25, 0], ["Au", "2c", 0.25, 0.25, 0.6574], ["In", "2b", 0.75, 0.25, 0.5], ["Ga", "2c", 0.25, 0.25, 0.8747]], "relaxed_in": "r²SCAN", "starting_structure": "a calculated one from the Open Quantum Materials Database"}, "ground_state": {"method": "r²SCAN", "program": "our DFT code", "energy_above_hull_meV_per_atom": 36, "magnetic_order": "none"}, "notes_on_the_results": {"notes": ["Within 1.5 eV of the Fermi level the density of states, per eV and atom and averaged over about 0.1 eV, is highest (0.50) at −0.50 eV. It stays above half of that from −2.38 to +1.13 eV, which reaches beyond those 1.5 eV. Within 1.5 eV of the Fermi level it is lowest (0.20) at +1.25 eV."]}, "run_times": {"this_property": ["Our DFT code, r²SCAN single point with density of states (10 atoms, 256 k-points, 1,350-point k-mesh for the density of states): 18 s on 16 vCPUs (AMD EPYC)."]}}